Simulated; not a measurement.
{"formula": "SrMg9Ag2", "space_group": "I4_1/amd", "property": "relaxed structure and formation energy", "method": {"name": "r²SCAN", "program": "dft", "known_error": "On alloys and other crystals with few anions or none in our tests, it missed measured formation enthalpies by 0.05 eV per atom and volumes by 1.5% on average. Its competing phases and elements may have used any of our builds. Put on one zero, their energies agreed within 0.13 meV per atom in nine of ten, but about one magnetic run in fifty ended in another state."}, "notes": ["A learned potential took the relaxation's first steps, and DFT finished it. No distortion of lower symmetry was looked for, except any that an order of spins or orbitals brings, so the crystal may be unstable against one.", "The hull is built from a list of measured and predicted phases of these elements, in the same method. Most of those were relaxed by a learned potential and then loosely by DFT, which in a few left the potential's cell as it was.", "In our tests the cohesive energies of 22 transition metals missed by 0.4 eV per atom on average, and a compound carries its elements' errors in proportion.", "The states at the Fermi level are averaged over about 0.1 eV.", "A label such as Mg1 counts that element's sites, in the structure's order.", "The formation energy is relative to fcc Sr (ferromagnetic in r²SCAN, unlike the real metal; the moments lower that metal by about 8 meV per Sr atom), hcp Mg and fcc Ag.", "Our list of phases has no other structure of this formula, so none was compared."], "values": {"formation_energy_eV_per_atom": -0.124, "energy_above_hull_meV_per_atom": 0, "cohesive_energy_eV_per_atom": 2.04, "band_gap_eV": 0.0, "states_at_fermi_level_per_eV_per_atom": 0.5, "unenhanced_sommerfeld_coefficient_mJ_per_K2_per_mol_of_atoms": 1.18, "density_g_per_cm3": 3.08, "volume_Å3_per_atom": 23.43, "magnetic_order": "none", "dimensions_of_bonding": 3, "is_polar": false, "nearest_neighbours_Å": {"Mg–Ag": 2.88, "Sr–Mg": 3.74}, "neighbours": {"Sr": "18 Mg (8 at 3.74, 2 at 3.87 and 8 at 3.93 Å) and 4 Ag at 4.18 Å", "Mg1": "4 Ag at 3.17 Å, 8 Mg at 3.18 Å and 2 Sr at 3.87 Å", "Mg2": "2 Ag at 2.88 and 2.90 Å, 8 Mg at 2.97 to 3.19 Å and 2 Sr at 3.74 and 3.93 Å", "Ag": "10 Mg (4 at 2.88, 4 at 2.90 and 2 at 3.17 Å) and 2 Sr at 4.18 Å"}, "lowest_mixture_of_other_formulas": [{"formula": "SrMg4Ag2", "space_group": "P4_2/mnm", "share_of_atoms": 0.339, "formation_energy_eV_per_atom": -0.2, "structure_is_from": "Alexandria"}, {"formula": "Sr2Mg17", "space_group": "P6_3/mmc", "share_of_atoms": 0.332, "formation_energy_eV_per_atom": -0.053, "structure_is_from": "the Materials Project"}, {"formula": "Mg26Ag7", "space_group": "Fm-3", "share_of_atoms": 0.329, "formation_energy_eV_per_atom": -0.117, "structure_is_from": "the Materials Project"}], "energy_above_that_mixture_meV_per_atom": -1}, "structure": {"origin_choice": 2, "cell": {"a": 12.055, "c": 7.737}, "sites": [["Sr", "4a", 0, 0.75, 0.125], ["Mg", "4b", 0, 0.25, 0.375], ["Mg", "32i", 0.1234, 0.0492, 0.1903], ["Ag", "8d", 0, 0, 0.5]], "relaxed_in": "r²SCAN", "before_relaxation": {"source": "a calculated one from the Alexandria database", "space_group": "I4_1/amd", "origin_choice": 2, "cell": {"a": 12.102, "c": 7.772}, "sites": [["Sr", "4a", 0, 0.75, 0.125], ["Mg", "4b", 0, 0.25, 0.375], ["Mg", "32i", 0.123, 0.0483, 0.1876], ["Ag", "8d", 0, 0, 0.5]]}}, "notes_on_the_results": {"notes": ["The relaxed crystal is itself among the listed phases, one from Alexandria.", "No moments survive from a start with parallel spins."]}, "run_times": {"relaxation_and_ground_state": ["The learned potential PET-MAD, first guess at the structure, which DFT may not use (24 atoms): 16 s on 4 vCPUs (AMD EPYC).", "r²SCAN single point, 4 runs (24 atoms): from 20 s (81 k-points, light settings) to 37 s (3×3×3 k-mesh, spin-polarised) on 4 vCPUs, summing to 1.8 min.", "r²SCAN relaxation, 2 runs (24 atoms, 4 steps): 38 s (160 k-points) and 42 s (81 k-points) on 4 vCPUs (Intel Xeon 6975P-C).", "r²SCAN single point with band energies (24 atoms, 96 k-points, bands at 50 k-points): 36 s on 4 vCPUs (Intel Xeon 6975P-C).", "Together these used 16 vCPU-minutes."]}}